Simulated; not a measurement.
{"formula": "CaSnSiO5", "space_group": "C2/c", "property": "the electronic and static permittivities, Born charges and optical vibrations at Γ", "method": {"name": "the dielectric response, starting from the crystal as relaxed in revPBE", "program": "our DFT code", "run_in": "revPBE", "as_run": ["Our DFT code calculated the response to a field and the vibrations at Γ by perturbation theory in revPBE, for the relaxed crystal."], "by_quantity": ["birefringence: revPBE, of the electrons alone, at long wavelengths; in size", "refractive index: revPBE, of the electrons alone, at long wavelengths"], "in_general": "Perturbation theory gives the electronic permittivity and, except in most magnets, the Born charges. Where it can't take the ground state's functional, another stands in. Harmonic vibrations give the ions' part. Against measurements, r²SCAN's electronic permittivity was typically 5% off (HSE06's 2%), at worst 31% high or 66% low, and the top frequency 3%. Across 120 crystals, r²SCAN's static permittivity was typically 4% off below 20, and 21% above. Our DFT code gives the electrons' response and force constants. A repeat uses VASP. Our own scripts take slopes where runs give only forces or Berry phases, impose symmetry and sum rules, find the modes, and apply Gonze and Lee's formulas."}, "notes": ["Our DFT code calculated the response to a field and the vibrations at Γ by perturbation theory in revPBE, for the relaxed crystal."], "structure": {"cell": {"a": 6.879, "b": 9.023, "c": 7.33, "beta": 113.89}, "sites": [["Ca", "4e", 0, 0.336, 0.25], ["Sn", "4a", 0, 0, 0], ["Si", "4e", 0, 0.6802, 0.25], ["O", "4e", 0, 0.0874, 0.25], ["O", "8f", 0.1056, 0.215, 0.6266], ["O", "8f", 0.1754, 0.4357, 0.9077]], "relaxed_in": "revPBE", "starting_structure": "a measured one from the Crystallography Open Database"}, "values": {"electronic_permittivity": 3.45, "static_permittivity": 18.1, "refractive_index": 1.859, "birefringence": 0.052, "lowest_optical_vibration_at_Γ_in_cm⁻¹": 22, "highest_vibration_at_Γ_without_the_longitudinal_shift_in_cm⁻¹": 890, "highest_vibration_at_Γ_with_the_longitudinal_shift_in_cm⁻¹": 942}, "notes_on_the_results": {"notes": ["Electronic permittivity ε∞, with the ions held: 3.55 along b, and from 3.36 to 3.46 in the plane of a and c, with a mean of 3.45. Well below the gap and above the vibrations, the mean gives a refractive index of 1.859, and the birefringence is 0.052.", "Born charges in e, as means over directions: Ca +2.51 (principal values +2.14, +2.48 and +2.92), Sn +4.14, Si +3.22 (principal values +2.95, +3.12 and +3.60), O1 −1.96 (principal values −2.63, −1.98 and −1.26), O2 −1.96 (principal values −2.77, −1.63 and −1.48), O3 −2.00 (principal values −2.98, −1.67 and −1.35).", "Static permittivity, with the ions free and the cell held: 9.66 along b, and from 12.7 to 31.8 in the plane of a and c, with a mean of 18.1. Of the 14.6 that the ions add to the mean, 7.63 comes from the vibration at 51 cm⁻¹ (kinetic energy 79% Ca and 15% Sn). The polar vibrations' mean frequency, weighted by what each adds and taken over inverse squares, is 68 cm⁻¹.", "Optical vibrations at Γ, without the longitudinal shift, run from 22 to 890 cm⁻¹, and number 45. The lowest one's kinetic energy is 83% Ca and 15% O, and the highest one's 67% O and 33% Si. With the field that a long polar wave brings, the highest frequency in any direction is 942 cm⁻¹, and that vibration's kinetic energy is 57% O and 42% Si."]}, "run_times": {"this_calculation": ["Our DFT code, revPBE DFPT Γ-point phonons, permittivity and Born charges with their ground state (16 atoms, 48 k-points, further k-points of its own for the field's response): 16 s on 16 vCPUs (AMD EPYC)."]}}